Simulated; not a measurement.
{"formula": "GdReH9", "space_group": "P6_3/mmc", "property": "refractive index and optical absorption", "method": {"name": "r²SCAN by independent particles, moved to HSE06's gap, without excitons, local fields, phonons or spin–orbit coupling", "program": "dft", "known_error": "In our test on PbTe, whose gap spin–orbit coupling nearly closes, this method falsely made it a solar cell of 28% efficiency."}, "notes": ["Spin–orbit coupling, which is left out, may change the gap and this spectrum.", "The remaining notes are on the crystal's structure and ground state.", "The ground state's two gaps alone don't show whether spin–orbit coupling has inverted the bands.", "r²SCAN can choose the wrong magnetic order, or give one to a crystal that really has none."], "caution": "Some of these results are doubtful; see the notes after them.", "values": {"refractive_index_at_long_wavelengths": 3.78, "electronic_permittivity": 15.7, "refractive_index_at_589_nm": 1.84, "refractive_index_at_589_nm_by_polarisation": {"across c": 2.49, "along c": 0.56}, "birefringence_at_long_wavelengths": 2.512, "birefringence_at_589_nm": 2.022, "abbe_number": null, "onset_of_direct_absorption_at_1_per_μm_eV": 0.73, "onset_above_band_gap_eV": 0.15, "onset_of_direct_absorption_at_10_per_μm_eV": 0.82, "direct_absorption_at_589_nm_per_μm": 16, "efficiency_of_an_ideal_solar_cell_0.5_μm_thick_by_direct_absorption_percent": 17.0}, "structure": {"cell": {"a": 4.821, "c": 8.51}, "sites": [["Gd", "2a", 0, 0, 0], ["Re", "2c", "1/3", "2/3", 0.25], ["H", "6h", 0.13, 0.26, 0.25], ["H", "12k", 0.4784, 0.9568, 0.1085]], "relaxed_in": "r²SCAN", "starting_structure": "a guess, made by putting other elements into another crystal's structure, and relaxing or resizing it with learned potentials"}, "ground_state": {"method": "r²SCAN", "program": "dft", "energy_above_hull_meV_per_atom": 47, "magnetic_order": "antiferromagnetic"}, "notes_on_the_results": {"notes": ["Spin–orbit coupling takes much of r²SCAN's gap, so this spectrum, which lacks it, may be far from the real one.", "Every transition is moved up by 0.43 eV, which makes the least direct gap 0.73 eV, as in HSE06. The band gap in HSE06 is 0.58 eV, and without phonons nothing is absorbed between the two.", "The transition across r²SCAN's least direct gap is weak: its Kane energy 2|p|²/m is 0.13 eV, as a mean over polarisations (0.00 across c and 0.40 along c). No transition at that point up to 3.0 eV higher has a mean Kane energy of 1 eV. But absorption is strong just above that gap, so the transition across the least direct gap doesn't describe the edge.", "Some polarisation reaches 1 per μm at 0.73 eV, and at 0.84 eV all of them do, a spread of 0.11 eV. By axis, it is first reached at 0.78 eV across c and 0.73 eV along c.", "Up to 8 eV, the mean ε₂, smoothed by 0.1 eV, has peaks of 31 at 1.0 eV and 6.7 at 5.8 eV.", "Light of 589 nm lies above the direct gap, so the index there is the real part of a complex one, which we haven't tested and which can change fast with the wavelength. The mean index rises by 0.1220 from 656 to 486 nm, for an Abbe number of 6.9, which doesn't count, since the crystal absorbs at or near those wavelengths.", "The mean indices, the absorption, its onsets and the efficiency are from n and k averaged over the three principal polarisations, whose permittivities are the eigenvalues of the complex tensor. The electronic permittivity is the mean of those eigenvalues in the static limit, and so needn't be the mean index squared. At 589 nm the three polarisations have indices of 0.56, 2.39 and 2.58, and coefficients 4πk/λ of 36, 3.2 and 8.8 per μm. The calculated state has less symmetry than the space group, so the principal polarisations aren't those that the space group singles out, and this spectrum is that of one domain. A figure across c is from ε averaged over that plane. The onsets that are given for single polarisations are for linear ones, which needn't be these. Where the polarisations differ much, a real film or powder can be far from their mean, depending on its grains' size and orientation. Strong transitions at lower photon energies push at least one polarisation's ε₁ near or below zero there. Local fields and those transitions' lifetimes would move and weaken that resonance, so the values at this wavelength are only rough.", "Sunlight (AM1.5G) offers 63.1 mA/cm² above the band gap of 0.58 eV, of which a film 500 nm thick on a mirror, with no reflection at its front, absorbs 58.6 by direct transitions. With only the radiative loss of a perfect absorber with that gap, a film's efficiency would be 17.0%. That is as uncertain as the absorption near the edge.", "The shift exceeds the gap that it corrects, so the strength of the absorption near the edge is uncertain. Where that absorption is strong, the index is uncertain too, even at long wavelengths. In a magnet one shift for all transitions is crude, and those within an ion's own shell, which colour many such crystals, are missing. Its magnetic order, with its orbitals, has less symmetry than the given structure, and so adds to any difference between polarisations. Domains, or warmth, would average that part out. If p, d or f levels of Re form a band edge, spin–orbit coupling mixes them, which can brighten a weak or forbidden transition, though not one that parity forbids, and can shrink the spread between polarisations. r²SCAN misplaces the f levels of Gd, so the transitions from or to them are unreliable.", "The order of its spins splits polarisations that the given structure makes alike, so the spread of the onsets is unsure, and the birefringence may owe something to that order.", "The onsets share the error of HSE06's gap. In our tests on 27 semiconductors to which it gave under 1 eV, HSE06 missed the measured gap by 0.2 eV on average.", "The remaining notes are on the crystal's structure and ground state.", "In its magnetic order, a distortion strains the crystal by up to 0.5% and shifts atoms by up to 0.07 Å, which is averaged out in the structure that is given.", "In r²SCAN, a gap as narrow as this crystal's is often half the real one, or less."]}, "run_times": {"this_property": ["HSE06 single point with band energies, 3 runs (44 atoms, 45 k-points, spin-polarised): from 2.5 min (bands at 12 k-points) to 3.9 min (bands at 11 k-points) on 16 vCPUs (Intel Xeon), summing to 10 min.", "HSE06 single point with band energies (44 atoms, 45 k-points, bands at 11 k-points, spin-polarised): 44 s on 32 vCPUs (AMD EPYC).", "PBEsol+U single point, 2 runs (44 atoms, 12 k-points, spin-polarised): 14 to 29 s each on 4 vCPUs (Intel Xeon).", "PBEsol+U search for the lowest filling of the orbitals (44 atoms, 12 k-points, spin-polarised, light settings): 13 s on 4 vCPUs (Intel Xeon).", "r²SCAN single point with independent-particle optics (44 atoms, 128 k-points, 245 bands, k·p interpolation between the k-points, spin-polarised): 3.1 min on 16 vCPUs (Intel Xeon).", "r²SCAN single point with independent-particle optics (44 atoms, 128 k-points, 1 k-point for the optics, 116 empty bands, spin-polarised): 52 s on 16 vCPUs (Intel Xeon).", "Together these used 4.2 vCPU-hours."]}}